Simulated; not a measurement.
{"property": "adsorption energy", "adsorbate": "Hf(OEt)4", "adsorbate_name": "tetraethoxohafnium", "adsorbate_formula": "C8H20HfO4", "surface": "TiN(111), with a full layer of O in the places of the next N", "series": ["Adsorption of compounds of Hf on TiN(111), with a full layer of O in the places of the next N, changing the ligands", "Adsorption of Hf(OEt)4 on TiN(111), changing how the surface is ended"], "definition": "The energy of the slab with one adsorbate, less those of the relaxed clean slab and the free adsorbate, so that a negative one means binding. It has no zero-point, thermal or spin–orbit term.", "method": "Plane-wave PAW DFT, with a dipole correction and Gaussian smearing of 0.2 eV, extrapolated to none. r²SCAN+rVV10 relaxed the slabs at a cutoff of 570 eV with a shifted 2×2 mesh, and their energies are single points with a shifted 3×3 mesh. rev-vdW-DF2 and vdW-DF2 each relaxed the lowest structure and its references again, with no search of its own (so a looser form may be lower in it) and with the slab scaled to its own lattice, at 510 eV (570 for vdW-DF2). The free adsorbate is in a box, at Γ with 0.01 eV of smearing, relaxed from a conformer that the learned potential OrbMol chose. The DFT code's cutoffs are the middle of a smooth edge, and its single points have its search for lower electronic states. The slab's runs have no spin.", "slab": "The slab was cut from the bulk crystal, with 7 atomic layers, of which 4 are Ti. The lowest 3 are held at the bulk's places. A held layer of O covers its back. Its pattern was then repeated in a wider cell. Its cell has 76 Ti, 57 N and 38 O, and one adsorbate on one side, which is 0.68 per nm².", "search": "The learned potential PET-MAD with D3 and another learned potential proposed poses from 240 starts and 48 further moves. DFT took a few steps in 13 trials, and went on to relax 5. The search was for the whole molecule, and didn't look for its reactions, whose products may lie much lower. Starts were put in contact, so a barrier may lie between the gas and a structure here.", "known_errors": "This sort of face wasn't checked against measurements. On others r²SCAN+rVV10 mostly bound small adsorbates too strongly, with mean errors of 23% for atoms, radicals and CO on bare metals, 31% for other molecules there and 41% on bare conducting compounds. Against the RPA on its own structures, on Cu, Ru, Mo and TiN, r²SCAN+rVV10 bound molecules more strongly by 0.42 eV on average (44%, in 38 cases), and atoms and radicals by 0.45 eV (12%, in 17). rev-vdW-DF2 did so by 21% and 13%. In 70 random cases, two searches that were at least as thorough as this one differed by over 0.05 eV in five (by up to 1.2 eV, or about 50%), and in a sixth only one of them found a minimum with the molecule whole. So a lower structure is missed in a few per cent or more. In 25 cases, 1.3 to 2 times the area moved the energy by 0.02 eV on average (1%), and 0.19 at most. On ten metallic faces two more held layers moved CO's and O's energies by 0.06 eV on average (2%), and by 0.13 at most.", "notes": ["The full, ordered layer is an idealised ending.", "The energies count from a single molecule, but its vapour can be largely dimers or larger clusters, from which it would bind less strongly."], "adsorption_energy_eV": {"r²SCAN+rVV10": -1.97, "rev-vdW-DF2": -1.66, "vdW-DF2": -2.25}, "agreement": "The 3 functionals agree on the sign. They span 0.59 eV, or 30% of r²SCAN+rVV10's value.", "lower_product_from_another_start": {"about": "So in r²SCAN+rVV10 the whole adsorbate is at best metastable. The barrier to this wasn't calculated and may be high, and other products may lie lower.", "binding": "It is split into C6H15HfO3 (bonded to the surface's O) and C2H5O (bonded to the surface's Ti). Within the adsorbate 1 Hf–O bond opened. Within the slab 3 Ti–N bonds opened.", "energy_from_the_same_zero_eV": {"r²SCAN+rVV10": -2.85, "rev-vdW-DF2": -2.48, "vdW-DF2": -2.97}}, "in_r²SCAN+rVV10": {"geometry": {"about": "A bond here is a distance within 0.4 Å of the sum of two covalent radii, or 0.3 Å with H.", "binding": "1 of its O is bonded to 1 Ti of the surface; its Hf is bonded to 1 O of the surface. Within the slab 3 Ti–N bonds opened.", "bonds_to_the_surface": {"adsorbate O (which had bonds to 1 C and 1 Hf) to surface Ti (which had 3 N and 3 O among its neighbours)": {"ang": [1.88], "bond_index_ICOBI": [0.73]}, "adsorbate Hf (which had bonds to 4 O) to surface O (which had bonds to 3 Ti)": {"ang": [2.51], "bond_index_ICOBI": [0.22]}}, "height_of_its_lowest_O_over_the_outermost_O_ang": 2.26, "its_most_changed_bonds_free_and_adsorbed_ang": {"Hf–O": [[1.922, 2.161], [1.918, 1.886], [1.915, 1.889], [1.922, 1.919]], "C–O": [[1.398, 1.455], [1.398, 1.408], [1.397, 1.407], [1.397, 1.401]], "C–C": [[1.517, 1.507], [1.516, 1.513], [1.516, 1.514], [1.517, 1.516]]}, "angles_free_and_adsorbed_deg": {"at its bonded O": [[162.6], [129.6]]}, "largest_move_in_the_slab_but_for_H_ang": {"Ti": 1.34}, "shortest_distance_to_its_periodic_images_ang": 5.04}, "parts_of_the_energy_eV": {"straining_the_slab": 1.5, "straining_the_adsorbate": 0.97, "between_its_periodic_images_without_the_slab": -0.02, "joining_the_two_in_those_shapes": -4.42}, "rVV10's_term_within_the_whole_eV": -0.79, "bader_charges_e": {"net_on_the_adsorbate's_atoms": 0.25, "at_its_closest_bonds_before_and_after": {"adsorbate O (which had bonds to 1 C and 1 Hf)": [-1.27, -1.2], "surface Ti (which had 3 N and 3 O among its neighbours)": [2.09, 2.21], "adsorbate Hf (which had bonds to 4 O)": [2.65, 2.63], "surface O (which had bonds to 3 Ti)": [-1.19, -1.31]}}, "dipole_of_the_free_adsorbate_debye": 0.96, "work_function_clean_and_covered_eV": [5.63, 4.2], "d_band_centre_of_the_clean_site_from_the_fermi_level_eV": {"Ti": 0.69}, "other_relaxed_structures": [{"binding": "1 of its O is bonded to 1 Ti of the surface; its Hf is bonded to 1 O of the surface. Within the slab 3 Ti–N bonds opened.", "closest_bonds": ["adsorbate O (which had bonds to 1 C and 1 Hf) to surface Ti (which had 3 N and 3 O among its neighbours), 1.89 Å", "adsorbate Hf (which had bonds to 4 O) to surface O (which had bonds to 3 Ti), 2.50 Å"], "energy_from_the_same_zero_eV": -1.91}], "structure": {"about": "In Å, from the slab's nearest atom, with z along the outward normal.", "cell_ang": [[13.02, 0.0, 0.0], [-6.51, 11.276, 0.0], [0.0, 0.0, 33.0]], "adsorbate": ["Hf -0.86 -2.11 2.36", "C 2.06 0.31 3.06", "C 0.67 0.78 2.73", "O 0.00 -0.19 1.87", "H 2.55 1.04 3.71", "H 2.03 -0.65 3.58", "H 2.66 0.21 2.16", "H 0.04 0.87 3.62", "H 0.67 1.74 2.21", "C -0.58 -5.97 2.64", "C 0.59 -5.03 2.47", "O 0.16 -3.70 2.30", "H -1.25 -5.91 1.78", "H -1.15 -5.71 3.54", "H -0.23 -7.00 2.73", "H 1.19 -5.30 1.59", "H 1.26 -5.07 3.34", "C 0.77 -3.03 5.58", "C -0.07 -1.77 5.48", "O -0.61 -1.60 4.19", "H 0.16 -3.91 5.36", "H 1.59 -3.00 4.86", "H 1.18 -3.13 6.58", "H 0.55 -0.89 5.72", "H -0.89 -1.79 6.20", "C -4.19 -4.24 2.69", "C -4.07 -2.74 2.50", "O -2.73 -2.36 2.30", "H -3.78 -4.76 1.82", "H -3.65 -4.56 3.58", "H -5.24 -4.52 2.79", "H -4.65 -2.41 1.64", "H -4.44 -2.21 3.38"], "nearest_atoms_of_the_slab": ["Ti 0.00 0.00 0.00", "O -5.83 -2.17 -0.42", "O 2.40 -5.74 -0.42", "O -0.74 -1.71 -0.11", "O 1.77 0.23 -0.30", "O -0.36 -4.57 -0.43", "O -2.75 -6.32 -0.42", "O -3.10 -3.38 -0.43", "O -5.49 -5.14 -0.42", "O -1.05 1.45 -0.29", "O -0.01 -7.52 -0.41", "O 1.37 3.17 -0.40", "Ti 0.68 -5.94 -1.37", "O -3.43 -0.39 -0.39", "Ti -4.80 -3.56 -1.36", "O 2.05 -2.77 -0.39", "O 4.46 -0.99 -0.42", "Ti -2.05 -4.72 -1.33", "O 4.12 1.99 -0.42", "Ti -5.11 -0.58 -1.31", "Ti -1.71 -7.72 -1.35", "Ti 3.06 -4.12 -1.30", "Ti -4.47 -6.56 -1.31", "Ti -2.41 -1.76 -1.41", "Ti 0.36 -2.96 -1.42", "Ti 2.71 -1.19 -1.43", "N 1.03 -1.41 -2.59", "N 0.70 1.63 -2.62", "N -1.74 -0.20 -2.59"]}}, "as_the_other_functionals_relaxed_it": {"rev-vdW-DF2": {"lattice_longer_by_percent": 0.1, "bond_from_its_O_to_Ti_ang": 1.9}, "vdW-DF2": {"lattice_longer_by_percent": 2.5, "binding": "1 of its O is bonded to 1 Ti of the surface. Within the slab 3 Ti–N bonds opened.", "bond_from_its_O_to_Ti_ang": 1.98}}, "orbital_levels_from_the_vacuum_eV": {"about": "An empty level within 1.2 eV of the vacuum is left out.", "r²SCAN+rVV10": {"free_adsorbate": {"highest_filled": -6.16}}}, "runs_below": "They are those on the slab with its adsorbate, and any that ran out of memory. The references' had like inputs, and are left out with their warnings. The first steps were stopped after six on purpose, which the DFT code can call a failure.", "run_times": ["relaxations with a learned potential, and not DFT (204 atoms): 79 s on one shared H100.", "search for poses with the learned potential PET-MAD-S 1.6.0 and D3 (204 atoms): 2,807 s on 16 vCPUs (AMD EPYC).", "run in the DFT code that needed more memory, 13 runs: 171 to 563 s each on 8 vCPUs (AMD EPYC, Intel Xeon).", "r²SCAN+rVV10 first steps from several poses in the DFT code, 4 runs (204 atoms): 1,730 to 4,058 s each on 16 vCPUs (AMD EPYC, Intel Xeon).", "r²SCAN+rVV10 relaxation, 5 runs (204 atoms): 843 to 4,549 s each on 16 vCPUs (AMD EPYC, Intel Xeon).", "r²SCAN+rVV10 single point, 3 runs (204 atoms): 570 to 1,495 s each on 32 vCPUs (Intel Xeon).", "rev-vdW-DF2 relaxation, 2 runs (204 atoms): 454 to 2,238 s each on 16 vCPUs (AMD EPYC, Intel Xeon).", "rev-vdW-DF2 single point, 2 runs (204 atoms): 258 to 305 s each on 32 vCPUs (Intel Xeon).", "vdW-DF2 relaxation, 2 runs (204 atoms): 2,911 to 3,698 s each on 16 vCPUs (AMD EPYC, Intel Xeon).", "vdW-DF2 single point, 2 runs (204 atoms): 149 to 180 s each on 32 vCPUs (Intel Xeon).", "run in the DFT code that needed more memory: 967 s on 16 vCPUs (AMD EPYC)."]}